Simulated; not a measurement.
{"formula": "K5AuPoO2", "space_group": "P4/mmm", "property": "electric field gradients and quadrupole couplings", "method": {"name": "r²SCAN+rVV10", "program": "dft", "known_error": "These runs use's own PAW data, which differ from the ground state's."}, "notes": ["The gradients are for atoms at rest. Vzz is the tensor's principal value of largest size. A coupling is the size of eQVzz/h, for the isotope's tabulated quadrupole moment Q (Stone, IAEA, INDC(NDS)-0833, 2021). A site's number counts its element's sites in the structure's order.", "Spin–orbit coupling is left out, which can move the gradients at and beside Au and Po. In our tests it moved some heavy elements' by next to nothing, and Bi's in Bi₂Se₃ by over half.", "We haven't compared a gradient at Po with measurement, so the known error doesn't cover it.", "The remaining notes are on the crystal's structure and ground state.", "Nearly all the compounds of Po from which the hull is built are copies of like elements' compounds, so a missing competing phase is likelier than usual.", "Without spin–orbit coupling, the gap in r²SCAN+rVV10 of a compound of Pb, Bi or Po can be far wider than the real one, as it is in PbTe and Bi₂Te₃.", "With spin–orbit coupling a gap in r²SCAN+rVV10 is usually too narrow, so it needn't be nearer the real one than the gap without."], "structure": {"cell": {"a": 5.38, "c": 9.227}, "sites": [["K", "1a", 0, 0, 0], ["K", "4i", 0, 0.5, 0.265], ["Au", "1b", 0, 0, 0.5], ["Po", "1c", 0.5, 0.5, 0], ["O", "2g", 0, 0, 0.2833]], "relaxed_in": "r²SCAN+rVV10", "starting_structure": "a guess, made by putting other elements into another crystal's structure, with its cell estimated from like compounds, by learned potentials and a fit to DFT's volumes"}, "values": {"sites": {"K1": {"Vzz_1e21_V_per_m2": -4.09, "asymmetry": 0.0, "isotope": "39K", "quadrupole_coupling_size_MHz": 5.96, "highest_NQR_line_MHz": 2.98}, "K2": {"Vzz_1e21_V_per_m2": -5.47, "asymmetry": 0.07, "isotope": "39K", "quadrupole_coupling_size_MHz": 7.98, "highest_NQR_line_MHz": 3.99}, "Au": {"Vzz_1e21_V_per_m2": -58.7, "asymmetry": 0.0, "Vzz_axis": "along c (towards a neighbouring O)", "isotope": "197Au", "quadrupole_coupling_size_MHz": 777, "highest_NQR_line_MHz": 388}, "Po": {"Vzz_1e21_V_per_m2": 11.4, "asymmetry": 0.0}, "O": {"Vzz_1e21_V_per_m2": 10.8, "asymmetry": 0.0, "isotope": "17O", "quadrupole_coupling_size_MHz": 6.66, "highest_NQR_line_MHz": 2.0}}}, "ground_state": {"method": "r²SCAN+rVV10", "program": "dft", "energy_above_hull_meV_per_atom": 0, "magnetic_order": "none"}, "notes_on_the_results": {"notes": ["By Löwdin's projections in the DFT code, Au's d orbitals hold 9.50 electrons, and dxy + dx²−y² − (dxz + dyz)/2 − dz² is +0.46, with z along the axis of Vzz. These counts move charge from anions to cations, so they compare only between sites with like neighbours, and to about 0.03 electron. A positive imbalance makes Vzz more positive, but uneven p orbitals, which aren't counted, often outweigh it.", "The gradient at Au is less sure than the known error says. Those of linear gold(I) were 11 to 38% too small, and those of square-planar gold(III) up to 1.9 mm/s off, most of all where the measured one is near zero."]}, "run_times": {"this_property": ["r²SCAN+rVV10 single point with electric field gradients (9 atoms, 150 k-points): 9 s on 4 vCPUs (Intel Xeon).", "r²SCAN+rVV10 single point (9 atoms, 150 k-points): 38 s on 4 vCPUs (Intel Xeon).", "Together these used 3.1 vCPU-minutes."]}}